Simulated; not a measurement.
{"formula": "Ca2AlTaO6", "space_group": "P4mm", "property": "spin–orbit splittings at the band edges", "method": {"name": "r²SCAN with spin–orbit coupling", "program": "dft", "known_error": "In our tests on 11 semiconductors with no atom heavier than tellurium, r²SCAN's split-off energies were typically 5% under the measured ones (in Carrier and Wei, arXiv:cond-mat/0403409), while its gaps are usually too narrow, and its spin splittings have had only one test against measurement (Sakano et al., arXiv:1205.3005)."}, "notes": ["The bands, and so the gap, were made self-consistent with spin–orbit coupling, with no atom moved.", "The remaining notes are on the crystal's structure and ground state.", "In a wide-gap oxide of Ti, V, Nb, Ta, Mo or W, the gap in r²SCAN is typically 0 to 15% below the measured edge of absorption, by our tests.", "With spin–orbit coupling a gap in r²SCAN is usually too narrow, so it needn't be nearer the real one than the gap without."], "values": {"r²SCAN_gap_without_the_coupling_eV": 3.29, "r²SCAN_gap_with_the_coupling_eV": 3.18, "valence_top_at": "R", "conduction_bottom_at": "Γ", "valence_spin_splitting_meV": 0, "valence_spin_splitting_coefficient_α_eV_Å": "under 0.05", "conduction_spin_splitting_meV": 0, "conduction_spin_splitting_coefficient_α_eV_Å": "under 0.05"}, "structure": {"cell": {"a": 5.396, "c": 3.918}, "sites": [["Ca", "2c", 0.5, 0, 0], ["Al", "1a", 0, 0, 0.4856], ["Ta", "1b", 0.5, 0.5, 0.4885], ["O", "1a", 0, 0, 0.9813], ["O", "1b", 0.5, 0.5, 0.9846], ["O", "4d", 0.2459, 0.2459, 0.4791]], "relaxed_in": "r²SCAN", "starting_structure": "a calculated one from the Alexandria database"}, "ground_state": {"method": "r²SCAN", "program": "dft", "energy_above_hull_meV_per_atom": 105, "magnetic_order": "none"}, "notes_on_the_results": {"notes": ["Without the coupling, neither edge is a threefold level that lies clear of the other bands, so no split-off energy is given.", "Spins at the valence edge: the band's two branches lie within 1 meV of each other. Near R they have no splitting that is linear in k, or one with a coefficient under 0.05 eV Å.", "Spins at the conduction edge: the band's two branches lie within 1 meV of each other. Near Γ they have no splitting that is linear in k, or one with a coefficient under 0.05 eV Å. The fit gives about 0.015, which is too small to be resolved here.", "The remaining notes are on the crystal's structure and ground state.", "The crystal lies 105 meV per atom above another structure of this formula, one from OQMD in space group P2_1/c."]}, "run_times": {"this_property": ["r²SCAN+SOC single point with band energies (10 atoms, 72 k-points, with a search for the band edges over many further k-points): 22 s on 16 vCPUs (Intel Xeon)."]}}